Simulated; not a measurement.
{"formula": "La5YBi6", "space_group": "C2/m", "property": "orbital make-up of the electronic states", "method": {"name": "r²SCAN+rVV10, with Löwdin's projections of the states", "program": "our DFT code", "known_error": "In our tests on 61 crystals, our DFT code and VASP agreed within 0.05 eV on a centre and 1 point on a share nine times in ten, but another choice of orbitals often changes a share by 10 to 60% of itself, and typically moves a centre by 0.1 eV, or by 0.3 for an early metal's d and 0.7 for a metal's p."}, "notes": ["Our DFT code projects the states on free atoms' orbitals, made orthogonal by Löwdin's method, and our own script averages over energy, so counts and shares are approximate.", "A shell's centre is the mean energy of the middle 80% of its filled states, over all its element's atoms, and its marks are the means around their 10% and 90% points. Its count includes its share of the bonds, so a formally empty shell has one too.", "Energies are from the Fermi level, and states are counted down to −12 eV, or −17 for La 5d, Y 4d, Bi 6s and Bi 6p. A shell may have gaps between its marks, so its centre is a mean and needn't be a level. Weight in a distant band can pull a mark far out, and the centre too.", "Densities of states are of both spins, and are converged to about 5%, except beside narrow peaks and in dips. Those at the Fermi level are averaged over about 0.1 eV, so beside a steep edge they take in its tail.", "The rest of the states lies in shells that aren't named, such as most elements' outer s, or in no orbital, as between the atoms. Most metals' empty p shells aren't projected on, so their neighbours' counts and shares take in part of that weight.", "The d shells of La and Y are wide enough to take in part of the neighbours' states, so their weight in the filled states and at the Fermi level can be too high.", "The f shell of La is empty in the free atom, so its count is mixed in from other states, and its weight in the filled states and at the Fermi level depends much on the projection.", "These states are calculated without spin–orbit coupling, which would split Bi 6p."], "structure": {"cell": {"a": 8.049, "b": 13.941, "c": 8.051, "beta": 109.48}, "sites": [["La", "2a", 0, 0, 0], ["La", "4g", 0, 0.3312, 0], ["La", "4h", 0, 0.166, 0.5], ["Y", "2d", 0, 0.5, 0.5], ["Bi", "4i", 0.2562, 0, 0.7474], ["Bi", "8j", 0.2448, 0.3366, 0.7451]], "relaxed_in": "r²SCAN+rVV10", "starting_structure": "a calculated one from the Alexandria database"}, "values": {"filled_shells": {"La 5d": {"electrons_per_atom": 1.9, "centre_eV": null, "lower_mark_eV": null, "upper_mark_eV": -1.0}, "La 4f": {"electrons_per_atom": 0.2, "centre_eV": -1.19, "lower_mark_eV": -3.5, "upper_mark_eV": -0.4}, "Y 4d": {"electrons_per_atom": 1.8, "centre_eV": null, "lower_mark_eV": null, "upper_mark_eV": -1.0}, "Bi 6s": {"electrons_per_atom": 1.6, "centre_eV": -10.3, "lower_mark_eV": -10.6, "upper_mark_eV": -10.1}, "Bi 6p": {"electrons_per_atom": 3.7, "centre_eV": -1.79, "lower_mark_eV": -2.9, "upper_mark_eV": -0.9}}, "states_at_the_fermi_level_per_eV_per_atom": 0.089, "mean_states_per_eV_per_atom_in_ranges_from_the_fermi_level": {"−1.5 to 0 eV": 0.69, "−0.3 to 0 eV": 0.084, "0 to 0.3 eV": 0.096, "0 to 1.5 eV": 0.4}, "shares_at_the_fermi_level_percent": {"La 5d": 42, "Bi 6p": 38, "La 4f": 11, "Y 4d": 7, "the rest": 2}, "states_at_the_fermi_level_per_eV_per_atom_of_its_element": {"La 5d": 0.089, "La 4f": 0.023, "Y 4d": 0.074, "Bi 6s": 0.0, "Bi 6p": 0.068}}, "ground_state": {"method": "r²SCAN+rVV10", "program": "our DFT code", "energy_above_hull_meV_per_atom": 8, "magnetic_order": "none"}, "notes_on_the_results": {"notes": ["Part of La 5d lies far down, among the s bands, which pull its lower mark down to −7.3 eV, and can pull its centre too, which comes out at −1.99 eV, so neither is given as a value.", "Part of Y 4d lies far down, among the s bands, which pull its lower mark down to −6.9 eV, and can pull its centre too, which comes out at −1.83 eV, so neither is given as a value.", "Within 1.5 eV of the Fermi level the density of states, per eV and atom and averaged over about 0.1 eV, is highest (1.97) at the lower end of that range. Within 1.5 eV of the Fermi level it is lowest (0.072) at −0.05 eV.", "The remaining notes are on the crystal's structure and ground state.", "Spin–orbit coupling takes the ground state's density of states at the Fermi level from 0.09 to 0.17 per eV per atom."]}, "run_times": {"this_property": ["Our DFT code, r²SCAN+rVV10 single point with density of states (12 atoms, 180 k-points, 900-point k-mesh for the density of states): 1.8 min on 16 vCPUs (AMD EPYC)."]}}